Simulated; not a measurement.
{"formula": "Ta2Mn4Al3C3", "space_group": "C2/c", "property": "relaxed structure and formation energy", "method": {"name": "r²SCAN", "program": "dft", "known_error": "On magnetic metals in our tests, it missed measured formation enthalpies by 0.08 eV per atom and volumes by 2% on average. Its competing phases and elements may have used any of our builds. Put on one zero, their energies agreed within 0.13 meV per atom in nine of ten, but about one magnetic run in fifty ended in another state."}, "notes": ["A learned potential took the relaxation's first steps, and DFT finished it. No distortion of lower symmetry was looked for, except any that an order of spins or orbitals brings, so the crystal may be unstable against one.", "The values with spin–orbit coupling rest on a further run, with no atom moved and the spins started along c. All the others leave it out.", "The hull is built from a list of measured and predicted phases of these elements, in the same method. Most of those were relaxed by a learned potential and then loosely by DFT, which in a few left the potential's cell as it was.", "In our tests the cohesive energies of 22 transition metals missed by 0.4 eV per atom on average, and a compound carries its elements' errors in proportion.", "The states at the Fermi level are averaged over about 0.1 eV.", "A label such as Mn1 counts that element's sites, in the structure's order.", "Our list of phases has no other structure of this formula, so none was compared.", "r²SCAN can give a metal moments that are too large, or that the real one lacks, and can choose the wrong order."], "values": {"formation_energy_eV_per_atom": -0.321, "energy_above_hull_meV_per_atom": 84, "cohesive_energy_eV_per_atom": 5.52, "band_gap_eV": 0.0, "states_at_fermi_level_per_eV_per_atom": 0.41, "unenhanced_sommerfeld_coefficient_mJ_per_K2_per_mol_of_atoms": 0.96, "density_g_per_cm3": 8.12, "volume_Å3_per_atom": 11.91, "magnetic_order": "antiferromagnetic", "kind_of_order_is_decided_in_this_method": true, "net_moment_μB_per_formula_unit": 0.0, "formation_energy_with_spin_orbit_eV_per_atom": -0.319, "band_gap_with_spin_orbit_eV": 0.0, "states_at_fermi_level_with_spin_orbit_per_eV_per_atom": 0.4, "dimensions_of_bonding": 3, "is_polar": false, "nearest_neighbours_Å": {"Mn–C": 1.97, "Ta–C": 2.16, "Al–Al": 2.58}, "neighbours": {"Ta": "3 C (1 at 2.16, 1 at 2.18 and 1 at 2.19 Å), 8 Mn at 2.89 to 3.00 Å, 6 Al at 2.99 to 3.25 Å and 2 Ta at 3.22 and 3.54 Å", "Mn1": "3 C (1 at 1.97, 1 at 1.98 and 1 at 2.01 Å), 3 Al (1 at 2.59 and 2 at 2.60 Å), 5 Mn at 2.64 to 2.97 Å and 4 Ta at 2.89 to 3.00 Å", "Mn2": "3 C (2 at 1.98 and 1 at 2.01 Å), 3 Al (1 at 2.59 and 2 at 2.60 Å), 5 Mn (2 at 2.60 to 2.64 and 3 at 2.96 to 2.97 Å) and 4 Ta at 2.93 to 3.00 Å", "Al1 and Al2": "4 Al at 2.58 to 2.59 Å, 4 Mn at 2.59 to 2.60 Å and 4 Ta at 2.99 to 3.25 Å", "C1 and C2": "4 Mn at 1.97 to 2.01 Å and 2 Ta at 2.16 to 2.19 Å [CMn₄Ta₂ octahedron, angles 82 to 97°]"}, "lowest_mixture_of_other_formulas": [{"formula": "MnAl", "space_group": "P4/mmm", "share_of_atoms": 0.333, "formation_energy_eV_per_atom": -0.324, "structure_is_from": "the Materials Project"}, {"formula": "TaC", "space_group": "Fm-3m", "share_of_atoms": 0.333, "formation_energy_eV_per_atom": -0.688, "structure_is_from": "the Materials Project"}, {"formula": "Mn2AlC", "space_group": "P6_3/mmc", "share_of_atoms": 0.333, "formation_energy_eV_per_atom": -0.203, "structure_is_by_analogy": true}], "energy_above_that_mixture_meV_per_atom": 84}, "structure": {"cell": {"a": 8.905, "b": 5.135, "c": 12.844, "beta": 103.23}, "sites": [["Ta", "8f", 0.0475, 0.0878, 0.8914], ["Mn", "8f", 0.1104, 0.4134, 0.0798], ["Mn", "8f", 0.2229, 0.4115, 0.42], ["Al", "4e", 0, 0.4434, 0.25], ["Al", "8f", 0.2352, 0.1482, 0.2493], ["C", "4c", 0.25, 0.25, 0], ["C", "8f", 0.0822, 0.2466, 0.5003]], "relaxed_in": "r²SCAN", "before_relaxation": {"source": "a calculated one from the Open Quantum Materials Database", "space_group": "C2/c", "cell": {"a": 8.827, "b": 5.102, "c": 12.612, "beta": 103.47}, "sites": [["Ta", "8f", 0.0472, 0.084, 0.8882], ["Mn", "8f", 0.1086, 0.4166, 0.0772], ["Mn", "8f", 0.2244, 0.4164, 0.423], ["Al", "4e", 0, 0.4377, 0.25], ["Al", "8f", 0.2389, 0.155, 0.2492], ["C", "4c", 0.25, 0.25, 0], ["C", "8f", 0.0831, 0.2494, 0.5003]]}}, "notes_on_the_results": {"notes": ["Through its 3 C, Ta shares edges with 1 Ta and 2 Mn, and corners with 1 Ta (Ta–C–Ta 180°) and 8 Mn. Through its 3 C, each Mn shares edges with 1 Ta and 2 Mn, and corners with 4 Ta and 5 Mn (Mn–C–Mn 96 to 180°). That count leaves out Al.", "The formation energy is relative to bcc Ta, antiferromagnetic δ-Mn (lower in r²SCAN than its usual form), fcc Al and graphite."]}, "run_times": {"relaxation_and_ground_state": ["The learned potential PET-OMat, first guess at the structure, which DFT may not use (24 atoms): 11 s on 4 vCPUs (AMD EPYC).", "r²SCAN single point (24 atoms, 36 k-points, spin-polarised): 35 s on 4 vCPUs (AMD EPYC).", "r²SCAN single point, 61 runs: from 10 s (24 atoms, 192 k-points, light settings) to 79 s (48 atoms, 96 k-points, spin-polarised, light settings) on 16 vCPUs, summing to 43 min.", "r²SCAN relaxation, 6 runs: from 18 s (24 atoms, 147 k-points, 7 steps) to 1.9 min (48 atoms, 72 k-points, spin-polarised, 7 steps) on 16 vCPUs (AMD EPYC), summing to 5.7 min.", "r²SCAN single point with band energies (48 atoms, 150 k-points, bands at 132 k-points, spin-polarised): 2.6 min on 16 vCPUs (AMD EPYC).", "r²SCAN single point with density of states (48 atoms, 36 k-points, 288-point k-mesh for the density of states, spin-polarised): 77 s on 16 vCPUs (AMD EPYC).", "r²SCAN+SOC single point with density of states (48 atoms, 36 k-points, 288-point k-mesh for the density of states): 4.2 min on 16 vCPUs (AMD EPYC).", "Together these used 15 vCPU-hours."]}}